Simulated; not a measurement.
{"material": "amorphous Ti₅₄Ta₄₆ oxide", "family": "optical oxide films and glasses", "design": {"base": "Ti", "second": "Ta", "second_percent": 46, "third": null, "third_percent": 0, "fourth": null, "fourth_percent": 0}, "nominal_atomic_percent": {"O": 69.04, "Ta": 14.24, "Ti": 16.72}, "method": "One cell of this glass, which learned potentials quenched from the melt and DFT then relaxed. One cell's values scatter about the glass's. Springs kept the hot anions from pairing. So fast a quench leaves more disorder than a real glass has, and the composition may really crystallise or unmix. VASP then calculated the cells in r²SCAN+rVV10 at one k-point, without spin. A cell counts as relaxed if no force is over 0.15 eV/Å. A learned potential proposes how the ions follow a strain or a field, and directions in which it slides are pinned. That can leave one cell's modulus a fifth too high. The moduli are Voigt's averages, an upper bound. Neighbours are counted within 1.32 times the cation's usual distance to its three nearest anions, and their means are over the cations. The mean bond length averages each kind of bond's median. The formation energy is from the elements' crystals and molecules, whose runs had their own cutoff and k-meshes, with no correction. The electrons' responses are plain r²SCAN's. The spectrum is of independent electrons on a finer mesh, with the empty bands raised by HSE06's shift. Tauc's line is fitted where α is 30,000 to 200,000 per cm, and no gap is given where it ends well below the cells' lowest transitions. The index is at 633 nm, from ε∞ in a finite field, with that spectrum's dispersion.", "check_against_measurements": {"summary": "Against measurements on dense films and bulk glasses of oxides and oxynitrides, this method's mean error, and its root-mean-square error in a change, were: density 1% low and 5% (45 cases); Young's modulus 18% low and 21% (29 cases); index 1% high and 3% (34 cases); dielectric constant κ 3% low and 37% (76 cases); Tauc gap 13% low and 23% (31 cases, and 1 with no value). Over amorphous materials of all sorts, they were 1% high and 2% for 50 bond lengths, and 1% high and 13% for 53 coordination numbers. No formation energy or thermal conductivity was compared.", "properties": {"density": {"bar": "met", "least_change_taken_as_resolved": "12%"}, "Young's modulus": {"bar": "missed, with an error in a change of 21% (23% among films), against a bar of 11% and 64% for predicting no change", "least_change_taken_as_resolved": "26%"}, "refractive index": {"bar": "missed, with an error in a change of 4.1% among films, against a bar of 3.5% and 19% for predicting no change", "least_change_taken_as_resolved": "7%"}, "dielectric constant κ": {"bar": "missed, with an error in a change of 37% (45% among films), against a bar of 15% and 90% for predicting no change", "least_change_taken_as_resolved": "57%"}, "Tauc gap": {"bar": "missed, with an error in a change of 23%, against a bar of 9% and 39% for predicting no change", "least_change_taken_as_resolved": "26%"}, "mean bond length": {"bar": "missed, with an error in a change of 2.7% among films, against a bar of 2% and 22% for predicting no change", "least_change_taken_as_resolved": "4%"}, "mean coordination number": {"bar": "missed, with an error in a change of 13% (15% among films), against a bar of 10% and 69% for predicting no change", "least_change_taken_as_resolved": "17%"}}}, "atoms_in_the_cell": {"O": 67, "Ta": 14, "Ti": 16}, "density_g_per_cm3": 6.213, "youngs_modulus_gpa": 110.925, "mean_coordination": 5.667, "mean_bond_length_angstrom": 1.961, "formation_energy_ev_per_atom": -3.155, "bulk_modulus_gpa": 85.835, "shear_modulus_gpa": 43.174, "failures": [], "structure_from_the_learned_potential": {"cubic_cell_side_angstrom": 10.702, "positions_angstrom": {"O": [[6.941, 2.526, 2.592], [7.191, 7.929, 4.829], [10.01, 3.609, 2.985], [3.425, 2.979, 9.066], [0.738, 6.316, 9.728], [4.025, 10.267, 8.792], [10.426, 9.462, 0.91], [9.597, 8.77, 3.994], [3.58, 7.883, 7.187], [7.942, 4.937, 8.142], [1.443, 2.215, 7.153], [2.469, 4.281, 0.414], [0.478, 3.766, 8.899], [3.481, 6.192, 2.639], [10.359, 6.183, 4.061], [8.241, 2.75, 4.946], [2.169, 8.873, 10.25], [9.662, 7.997, 6.45], [5.411, 0.104, 2.171], [2.853, 4.63, 6.844], [9.523, 1.044, 9.825], [10.468, 0.246, 7.181], [6.819, 5.978, 10.6], [4.111, 2.369, 6.244], [2.686, 10.507, 6.735], [7.056, 10.595, 8.656], [4.755, 3.596, 3.787], [2.103, 4.496, 3.668], [3.273, 0.6, 4.092], [5.444, 9.752, 6.538], [10.037, 0.677, 4.459], [7.437, 9.312, 1.065], [6.361, 3.636, 6.229], [9.452, 4.787, 0.578], [7.586, 3.241, 10.468], [6.025, 2.419, 8.509], [2.6, 6.989, 5.053], [9.006, 7.232, 1.984], [8.817, 2.379, 7.87], [0.626, 2.584, 0.547], [5.062, 6.106, 5.205], [7.689, 5.051, 2.609], [5.082, 4.241, 1.265], [10.267, 3.696, 6.084], [8.326, 5.534, 5.645], [6.427, 7.678, 7.991], [8.185, 10.184, 6.041], [3.542, 9.317, 1.722], [1.554, 0.223, 1.701], [6.003, 0.971, 4.738], [5.758, 7.573, 2.351], [8.956, 7.377, 9.078], [7.603, 10.165, 3.336], [2.983, 2.451, 2.028], [5.013, 5.296, 7.936], [1.239, 9.305, 5.202], [0.984, 8.781, 8.06], [3.729, 1.047, 0.26], [5.37, 8.614, 10.245], [0.719, 5.649, 1.761], [1.345, 2.287, 4.627], [1.39, 0.854, 9.519], [1.408, 7.952, 2.614], [6.886, 0.949, 0.246], [9.184, 0.795, 1.809], [0.475, 5.923, 7.091], [4.362, 8.814, 4.423]], "Ta": [[7.596, 1.678, 9.335], [6.718, 9.771, 5.097], [8.968, 9.049, 2.121], [6.302, 2.732, 4.479], [10.186, 9.846, 5.561], [2.626, 1.399, 5.704], [1.539, 6.276, 3.559], [10.654, 7.276, 8.264], [4.654, 3.439, 7.772], [0.627, 4.708, 0.065], [3.528, 0.54, 2.146], [5.671, 9.394, 8.432], [10.17, 2.598, 4.475], [6.873, 4.466, 1.001]], "Ti": [[9.506, 5.395, 2.325], [2.565, 2.373, 10.647], [3.563, 4.155, 2.489], [8.207, 3.991, 6.619], [3.028, 8.868, 5.71], [3.962, 6.168, 6.618], [8.871, 7.119, 5.04], [10.573, 0.87, 0.693], [4.648, 7.12, 3.72], [1.661, 9.08, 1.263], [2.251, 10.004, 8.849], [7.375, 6.459, 8.933], [5.549, 8.981, 1.246], [1.07, 4.163, 7.215], [7.213, 0.822, 1.976], [10.602, 1.627, 8.26]]}}, "structure_relaxed_by_dft": {"cubic_cell_side_angstrom": 10.532, "positions_angstrom": {"O": [[6.809, 2.566, 2.646], [6.997, 7.538, 4.576], [9.725, 3.388, 3.321], [3.369, 2.741, 8.631], [0.256, 6.181, 9.84], [3.755, 10.205, 8.923], [10.225, 9.233, 0.786], [9.472, 8.564, 3.977], [3.393, 8.189, 7.177], [8.038, 5.211, 8.017], [1.941, 2.715, 6.401], [2.317, 4.147, 0.174], [0.586, 3.543, 8.723], [3.681, 6.045, 2.863], [10.379, 6.045, 4.098], [8.041, 2.568, 5.162], [1.497, 8.457, 9.479], [9.496, 7.704, 6.391], [5.257, 10.38, 2.057], [3.089, 4.912, 7.15], [9.276, 0.911, 9.576], [10.266, 0.972, 6.592], [6.862, 5.95, 10.48], [4.455, 2.492, 5.775], [2.617, 0.128, 6.489], [6.745, 10.31, 8.552], [5.266, 4.295, 3.903], [2.252, 4.346, 3.855], [3.183, 10.408, 4.038], [5.169, 9.873, 6.315], [9.517, 0.497, 4.336], [7.373, 8.929, 0.85], [6.345, 3.789, 6.315], [9.098, 4.418, 0.857], [7.273, 3.179, 10.259], [5.791, 2.228, 8.331], [2.363, 7.179, 4.947], [8.986, 6.958, 2.046], [8.481, 2.503, 7.926], [0.504, 2.434, 0.52], [4.853, 6.111, 5.56], [7.495, 5.051, 2.731], [4.986, 4.18, 1.273], [10.158, 3.633, 6.243], [8.265, 5.306, 5.288], [5.985, 7.53, 7.526], [7.92, 9.717, 6.006], [3.461, 9.142, 1.151], [1.534, 0.072, 1.535], [6.083, 0.833, 4.376], [5.744, 7.262, 2.081], [8.671, 7.588, 8.889], [7.41, 9.72, 3.198], [3.732, 2.146, 3.283], [5.284, 5.208, 8.273], [1.146, 9.317, 5.035], [0.363, 9.248, 7.532], [3.523, 1.656, 0.703], [5.314, 8.174, 9.813], [0.717, 5.213, 1.906], [1.242, 1.772, 4.115], [1.303, 0.911, 9.072], [1.511, 7.595, 2.175], [6.707, 0.891, 0.416], [8.943, 0.694, 1.79], [0.662, 6.058, 7.315], [4.659, 8.4, 4.292]], "Ta": [[7.288, 1.541, 9.275], [6.46, 9.46, 4.922], [8.824, 8.759, 2.049], [6.209, 2.709, 4.595], [9.964, 9.653, 5.676], [2.81, 1.58, 5.138], [1.725, 6.145, 3.509], [10.471, 7.472, 8.356], [4.695, 3.533, 7.526], [0.396, 4.542, 0.192], [3.424, 0.41, 2.124], [5.251, 9.29, 8.172], [10.026, 2.247, 4.745], [6.83, 4.434, 1.038]], "Ti": [[9.341, 5.069, 2.642], [2.377, 2.443, 10.087], [3.876, 4.11, 2.789], [8.2, 4.094, 6.599], [2.953, 8.921, 5.337], [4.275, 6.467, 7.119], [8.842, 6.983, 4.898], [10.31, 0.737, 0.694], [5.264, 6.748, 3.795], [1.64, 8.747, 0.856], [2.079, 9.995, 8.24], [7.095, 6.531, 8.78], [5.532, 8.651, 1.017], [1.27, 4.309, 7.122], [6.986, 0.804, 2.189], [10.2, 1.864, 8.174]]}}, "run_times": ["melt and quench on the learned potential PET-MAD-S 1.6 (with VASP's single points, to correct its pressure), 6 runs (97 to 100 atoms): 6,139 to 10,941 s each on 4 vCPUs (AMD EPYC).", "r²SCAN+rVV10 relaxation in VASP, 6 runs (97 to 100 atoms): 467 to 6,680 s each on 16 vCPUs (AMD EPYC, Intel Xeon).", "r²SCAN response to a field in VASP, 4 runs (97 to 100 atoms): 965 to 3,062 s each on 16 vCPUs (AMD EPYC, Intel Xeon).", "r²SCAN+rVV10 force constants in VASP, 4 runs (97 to 100 atoms): 601 to 1,209 s each on 16 vCPUs (AMD EPYC, Intel Xeon).", "r²SCAN+rVV10 elastic constants in VASP, 6 runs (97 to 100 atoms): 786 to 1,702 s each on 16 vCPUs (AMD EPYC, Intel Xeon).", "HSE06 levels in VASP, 4 runs (97 to 100 atoms): 278 to 344 s each on 16 vCPUs (AMD EPYC).", "r²SCAN optical spectrum in VASP, 4 runs (97 to 100 atoms): 575 to 1,080 s each on 16 vCPUs (AMD EPYC, Intel Xeon)."]}